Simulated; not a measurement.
{"material": "amorphous SiO₂/largely crystalline HfO₂ with an oxide layer of 50% Ga and 50% In, at 10.9×10¹⁴ cations/cm²", "family": "thinner and thicker dipole layers between amorphous silica and largely crystalline hafnia", "design": {"dopant": "In", "codopant": "Ga", "share": 50, "cations": 12}, "added_cations_1e14_per_cm2": {"Ga": 5.44, "In": 5.44}, "method": "Learned potentials made this structure. NEP89 quenched the two films, and PET-MAD relaxed them, and then, with every mass set to 25 u, melted the middle of the stack at 5000 K, held it at 3200 K for 4.5 ps, cooled it to 1400 K in 9 ps and then to 100 K, and relaxed it. r²SCAN at 500 eV (PAW, Γ point, dipole correction) then relaxed it for up to 12 steps, towards 0.12 eV/Å. Atoms tagged 0 stayed where the potentials put them, and those tagged 2 moved as one body. The undoped stacks' and crystalline oxides' values were calculated beforehand in the DFT code, with the same PAW files. A threshold shift is the vacuum step of a blank, which is the same stack with a layer of HfO₂, less this stack's. The blank's layer has as many cations as this one. What HSE06 adds to the blank is taken from a blank with eight. No cell was tested for whether bonds still join the silica to the hafnia.", "check_against_measurements": "At this dose the method failed its check. With La, Al and Y, mean shifts from the blank were 0.37 V off, where predicting no shift gives 0.29, though the three came out in the measured order. From the stack with no layer, which wasn't the check's zero, they were 0.20 V off. The measured values were interpolated or scaled from other doses, and the other elements and quantities are unchecked at this one. No measured shift was compared for Ga. No measured shift was compared for In.", "limits": "There is no silicon channel, gate metal or fixed charge, and the layer was put at the interface by hand. The potentials have no explicit long-range electrostatics. PET-MAD's energies favour large dipoles more than r²SCAN's do, so it probably exaggerates differences between layers. The slab's free faces can set its gap. The melt's height is fixed by an assumed volume for each oxide, which the added thickness mostly repeats.", "note": "This is one small glass. Its step scatters from glass to glass by 0.6 to 1.2 V, depending on the layer, so only the mean of many is a prediction. A state's shares are as the DFT code divides it among the atoms, and another division would give other shares.", "zero_of_the_shifts": "The blank only adds HfO₂ to HfO₂, which should shift nothing, yet its vacuum step lies 0.41 ± 0.05 V from that of the stack with no layer, for an unknown cause. So the zero of these shifts is unsure by about that much, and those from the blank were mostly more negative than the measured ones. This layer's mean shift is negative from the blank and positive from the stack with no layer, so the calculation doesn't show which way it moves a threshold.", "threshold_shift_of_all_cells_V": {"mean": -0.045, "standard_error": 0.074, "cells": 126, "mean_from_the_stack_with_no_layer": 0.359}, "r2SCAN": {"vacuum_step_hafnia_less_silica_eV": -1.164, "slab_gap_eV": 2.845, "highest_filled_state_shares": {"Si": 0.0, "O": 0.95, "Hf": 0.05, "Ga": 0.0, "In": 0.0}, "lowest_empty_state_shares": {"Si": 0.04, "O": 0.57, "Hf": 0.02, "Ga": 0.06, "In": 0.32}, "threshold_shift_V": -0.523, "largest_force_left_eV_per_angstrom": 0.116, "dopants": {"Ga": {"effective_coordination_number": 4.31, "oxygen_bond_angstrom": 1.877, "share_of_its_oxygens_on_Si": 0.21, "share_of_its_oxygens_on_Hf": 0.62}, "In": {"effective_coordination_number": 5.13, "oxygen_bond_angstrom": 2.147, "share_of_its_oxygens_on_Si": 0.48, "share_of_its_oxygens_on_Hf": 0.39}}, "Si_O_Si_bridges": 42, "oxygens_on_one_Si": 13, "O_O_bonds": 0}, "structure_from_the_learned_potentials": {"cell_angstrom": [10.5, 10.5, 30.0], "elements": "Si O Si O O O O O O Si O O O O Si Si O Si O Si O O O O Si O Si Si O O Si O O Si Si Si O O O Si O Si O O O Si Si Si Si O O O O O O O O O O O Si Si O O Si O O Si O O O O Hf O O O O O O O O O O O Hf Hf Hf O Hf O O O O O Hf Hf O O Hf O Hf O O O Hf O O O O Hf Hf O O Hf O O O O Hf Hf O O Hf Hf O O Hf O O Hf O O O Hf Hf O O O Hf O Hf O Hf O Ga O O Ga In O In O O O O O O O Ga O In In O O Ga In Ga O O O Ga In O O", "tags": "111010101100101011100001100001100000100110101101111001101110001000011100111121222112111212221112212122221211222122212111211211122111122112212222111111111111111111111111111111", "positions_angstrom": [[4.95, 8.751, 12.194], [0.057, 0.96, 10.488], [2.005, 8.408, 11.501], [9.895, 1.526, 6.286], [5.453, 5.357, 14.49], [2.95, 8.216, 5.563], [1.067, 7.114, 11.776], [3.954, 6.67, 8.988], [9.56, 3.346, 12.493], [0.057, 0.31, 11.972], [7.539, 0.433, 5.517], [5.524, 9.154, 5.488], [2.495, 8.656, 9.955], [8.316, 4.594, 7.929], [7.864, 9.535, 11.557], [4.426, 3.384, 8.811], [3.562, 1.908, 12.723], [7.213, 4.648, 9.129], [1.994, 2.526, 10.6], [0.412, 2.685, 6.828], [1.203, 8.597, 7.475], [1.874, 0.763, 8.453], [1.94, 2.366, 6.412], [0.562, 5.808, 16.919], [0.81, 9.641, 16.215], [10.326, 4.081, 6.263], [7.068, 9.426, 5.958], [8.041, 10.284, 8.558], [0.317, 2.795, 8.457], [4.949, 8.821, 10.484], [10.241, 2.788, 13.838], [9.375, 7.399, 7.509], [2.1, 6.208, 7.058], [9.219, 7.242, 5.891], [4.06, 9.236, 6.218], [2.875, 1.327, 7.263], [0.368, 1.308, 13.275], [3.12, 4.274, 8.483], [8.546, 5.795, 5.566], [8.706, 4.342, 11.552], [6.41, 9.846, 12.262], [1.636, 7.568, 6.285], [8.212, 7.996, 11.647], [5.764, 4.244, 8.458], [6.957, 6.061, 9.86], [3.294, 2.992, 11.472], [8.265, 1.59, 6.394], [3.971, 8.304, 9.268], [0.301, 6.524, 10.476], [4.524, 2.919, 10.387], [7.684, 10.16, 10.086], [0.289, 7.352, 5.358], [3.415, 0.221, 6.219], [9.704, 5.446, 10.902], [3.35, 7.952, 12.297], [9.588, 9.929, 8.222], [7.857, 3.677, 10.336], [5.621, 7.258, 12.519], [9.059, 10.34, 12.301], [7.849, 1.303, 7.973], [10.303, 8.498, 8.272], [2.657, 5.803, 8.532], [1.388, 5.837, 9.52], [7.112, 9.356, 7.59], [8.732, 4.411, 6.385], [4.313, 8.902, 7.769], [8.168, 8.371, 5.357], [1.068, 1.773, 9.494], [1.266, 9.735, 12.081], [10.308, 7.912, 9.776], [4.19, 2.051, 7.909], [7.878, 3.098, 5.892], [9.878, 2.132, 17.116], [4.193, 0.262, 17.548], [0.593, 5.908, 20.851], [0.738, 9.142, 17.752], [0.767, 4.289, 24.642], [0.864, 3.22, 20.191], [4.268, 4.29, 24.642], [0.768, 9.539, 24.643], [9.52, 1.88, 22.633], [4.408, 0.848, 20.826], [9.182, 3.595, 18.636], [7.768, 9.538, 24.642], [7.812, 10.259, 18.625], [4.333, 4.953, 19.149], [7.68, 4.846, 19.467], [4.269, 9.538, 24.642], [2.468, 7.105, 20.516], [6.019, 9.856, 22.823], [6.016, 1.882, 22.633], [9.519, 9.855, 22.822], [3.619, 8.371, 19.676], [5.019, 7.732, 16.542], [0.521, 4.874, 18.787], [2.517, 8.388, 24.213], [4.265, 7.098, 24.58], [2.387, 5.711, 18.977], [9.519, 3.138, 24.215], [9.076, 9.11, 19.739], [4.269, 5.723, 23.112], [7.77, 4.289, 24.643], [7.771, 7.097, 24.583], [4.27, 1.848, 24.589], [9.58, 7.378, 20.559], [2.518, 4.607, 22.824], [5.912, 3.843, 19.696], [6.043, 9.294, 19.009], [9.519, 4.602, 22.82], [6.019, 3.138, 24.216], [9.519, 8.387, 24.214], [7.831, 0.747, 20.786], [0.768, 7.096, 24.586], [4.27, 0.476, 23.117], [2.512, 7.134, 22.629], [4.056, 5.76, 20.972], [0.769, 1.848, 24.588], [3.302, 2.514, 15.847], [9.483, 7.118, 16.676], [4.727, 2.231, 17.236], [2.52, 1.886, 22.634], [3.65, 2.918, 19.054], [9.594, 2.172, 20.516], [2.518, 3.14, 24.217], [8.235, 0.799, 16.797], [0.891, 8.426, 20.515], [2.439, 1.893, 20.432], [6.02, 4.606, 22.824], [6.019, 7.131, 22.631], [6.246, 2.02, 20.522], [7.965, 6.062, 20.965], [0.625, 0.766, 21.044], [5.497, 0.775, 15.454], [7.77, 0.473, 23.115], [0.768, 5.725, 23.113], [7.947, 3.313, 20.856], [2.272, 9.821, 15.371], [7.768, 1.847, 24.585], [0.77, 0.475, 23.116], [9.35, 6.257, 18.778], [7.771, 5.722, 23.113], [9.522, 7.131, 22.631], [6.018, 8.388, 24.212], [2.52, 9.859, 22.825], [4.562, 6.028, 15.932], [7.687, 5.13, 12.572], [10.333, 8.553, 15.509], [0.608, 9.949, 19.457], [7.27, 4.437, 14.723], [7.002, 2.331, 13.842], [3.914, 5.958, 13.105], [2.946, 6.076, 14.97], [0.981, 3.318, 17.434], [3.146, 4.492, 11.99], [6.351, 1.381, 18.65], [9.244, 2.829, 15.142], [0.471, 0.773, 16.096], [7.923, 8.398, 17.419], [7.164, 1.648, 15.596], [1.164, 3.371, 14.334], [2.047, 4.455, 15.985], [4.316, 9.554, 15.785], [9.786, 0.967, 18.824], [4.439, 9.696, 13.516], [6.26, 7.776, 17.982], [2.194, 1.374, 14.566], [4.188, 10.035, 19.276], [2.3, 0.34, 19.298], [6.126, 6.058, 18.601], [6.442, 3.156, 16.443], [7.079, 6.615, 11.577], [5.446, 1.081, 13.296], [4.099, 4.698, 17.111], [8.345, 5.903, 15.72]]}, "structure_after_r2SCAN": {"cell_angstrom": [10.5, 10.5, 30.0], "elements": "Si O Si O O O O O O Si O O O O Si Si O Si O Si O O O O Si O Si Si O O Si O O Si Si Si O O O Si O Si O O O Si Si Si Si O O O O O O O O O O O Si Si O O Si O O Si O O O O Hf O O O O O O O O O O O Hf Hf Hf O Hf O O O O O Hf Hf O O Hf O Hf O O O Hf O O O O Hf Hf O O Hf O O O O Hf Hf O O Hf Hf O O Hf O O Hf O O O Hf Hf O O O Hf O Hf O Hf O Ga O O Ga In O In O O O O O O O Ga O In In O O Ga In Ga O O O Ga In O O", "tags": "111010101100101011100001100001100000100110101101111001101110001000011100111121222112111212221112212122221211222122212111211211122111122112212222111111111111111111111111111111", "positions_angstrom": [[4.982, 8.794, 12.085], [0.032, 0.922, 10.421], [2.017, 8.406, 11.469], [9.895, 1.526, 6.286], [5.495, 5.312, 14.209], [2.95, 8.216, 5.563], [1.085, 7.109, 11.763], [3.954, 6.67, 8.988], [9.666, 3.361, 12.266], [0.074, 0.297, 11.907], [7.539, 0.433, 5.517], [5.524, 9.154, 5.488], [2.494, 8.654, 9.919], [8.316, 4.594, 7.929], [7.917, 9.532, 11.548], [4.426, 3.384, 8.811], [3.584, 1.948, 12.622], [7.2, 4.669, 9.1], [1.979, 2.503, 10.564], [0.412, 2.685, 6.828], [1.203, 8.597, 7.475], [1.874, 0.763, 8.453], [1.94, 2.366, 6.412], [0.657, 5.837, 16.573], [0.893, 9.64, 15.889], [10.326, 4.081, 6.263], [7.068, 9.426, 5.958], [8.041, 10.284, 8.558], [0.317, 2.795, 8.457], [4.967, 8.881, 10.401], [10.359, 2.851, 13.614], [9.375, 7.399, 7.509], [2.1, 6.208, 7.058], [9.219, 7.242, 5.891], [4.06, 9.236, 6.218], [2.875, 1.327, 7.263], [0.447, 1.353, 13.114], [3.12, 4.274, 8.483], [8.546, 5.795, 5.566], [8.734, 4.356, 11.426], [6.461, 9.831, 12.226], [1.636, 7.568, 6.285], [8.293, 8.001, 11.621], [5.764, 4.244, 8.458], [6.957, 6.092, 9.809], [3.272, 3.012, 11.399], [8.265, 1.59, 6.394], [3.964, 8.305, 9.244], [0.315, 6.549, 10.454], [4.542, 2.906, 10.367], [7.708, 10.17, 10.086], [0.289, 7.352, 5.358], [3.415, 0.221, 6.219], [9.678, 5.486, 10.763], [3.389, 7.971, 12.214], [9.588, 9.929, 8.222], [7.824, 3.674, 10.277], [5.658, 7.307, 12.406], [9.091, 10.347, 12.302], [7.849, 1.303, 7.973], [10.303, 8.498, 8.272], [2.657, 5.803, 8.532], [1.396, 5.85, 9.51], [7.112, 9.356, 7.59], [8.732, 4.411, 6.385], [4.313, 8.902, 7.769], [8.168, 8.371, 5.357], [1.051, 1.757, 9.472], [1.284, 9.735, 12.023], [10.334, 7.948, 9.778], [4.19, 2.051, 7.909], [7.878, 3.098, 5.892], [10.024, 2.183, 16.815], [4.278, 0.325, 17.217], [0.713, 5.948, 20.456], [0.762, 9.114, 17.414], [0.885, 4.341, 24.244], [0.98, 3.255, 19.829], [4.387, 4.341, 24.244], [0.886, 9.59, 24.244], [9.638, 1.932, 22.235], [4.52, 0.865, 20.438], [9.311, 3.635, 18.275], [7.887, 9.589, 24.244], [7.928, 10.296, 18.271], [4.462, 4.994, 18.79], [7.801, 4.895, 19.086], [4.388, 9.59, 24.244], [2.587, 7.145, 20.118], [6.137, 9.907, 22.424], [6.135, 1.934, 22.235], [9.638, 9.906, 22.424], [3.728, 8.374, 19.21], [5.183, 7.786, 16.185], [0.641, 4.925, 18.441], [2.636, 8.439, 23.815], [4.383, 7.149, 24.182], [2.51, 5.743, 18.592], [9.638, 3.19, 23.817], [9.184, 9.164, 19.414], [4.387, 5.774, 22.714], [7.889, 4.34, 24.245], [7.889, 7.148, 24.185], [4.388, 1.9, 24.191], [9.693, 7.421, 20.181], [2.636, 4.659, 22.426], [6.042, 3.868, 19.271], [6.146, 9.347, 18.658], [9.638, 4.654, 22.422], [6.137, 3.189, 23.818], [9.638, 8.439, 23.816], [7.945, 0.807, 20.405], [0.887, 7.148, 24.188], [4.388, 0.528, 22.719], [2.631, 7.185, 22.231], [4.18, 5.816, 20.587], [0.888, 1.899, 24.19], [3.454, 2.547, 15.544], [9.596, 7.169, 16.338], [4.881, 2.266, 16.921], [2.639, 1.937, 22.236], [3.779, 2.953, 18.718], [9.706, 2.226, 20.154], [2.637, 3.191, 23.819], [8.395, 0.825, 16.464], [1.014, 8.453, 20.142], [2.545, 1.914, 20.039], [6.138, 4.657, 22.426], [6.138, 7.183, 22.232], [6.362, 2.067, 20.141], [8.075, 6.11, 20.577], [0.735, 0.8, 20.66], [5.681, 0.788, 15.186], [7.888, 0.524, 22.717], [0.886, 5.776, 22.715], [8.054, 3.368, 20.471], [2.37, 9.788, 15.112], [7.887, 1.898, 24.186], [0.888, 0.527, 22.718], [9.464, 6.309, 18.412], [7.889, 5.774, 22.715], [9.64, 7.182, 22.233], [6.137, 8.44, 23.814], [2.638, 9.911, 22.427], [4.683, 6.092, 15.644], [7.769, 5.159, 12.47], [10.416, 8.595, 15.125], [0.705, 9.975, 19.1], [7.336, 4.466, 14.508], [7.11, 2.372, 13.526], [3.953, 5.976, 12.889], [3.037, 6.182, 14.748], [1.137, 3.345, 17.116], [3.091, 4.531, 11.828], [6.472, 1.408, 18.276], [9.339, 2.876, 14.891], [0.606, 0.789, 15.812], [8.05, 8.457, 17.087], [7.344, 1.673, 15.262], [1.272, 3.438, 14.088], [2.189, 4.507, 15.694], [4.416, 9.6, 15.508], [9.911, 1.001, 18.481], [4.409, 9.818, 13.288], [6.39, 7.83, 17.643], [2.281, 1.371, 14.375], [4.297, 10.063, 18.922], [2.399, 0.346, 18.927], [6.244, 6.105, 18.226], [6.604, 3.18, 16.125], [7.135, 6.649, 11.517], [5.506, 1.16, 13.074], [4.231, 4.721, 16.773], [8.408, 5.948, 15.467]]}, "run_times": ["melt and quench of 2 cells with the learned potential PET-MAD, 64 runs (174 atoms): 2,272 to 5,808 s each on 4 vCPUs (AMD EPYC, Intel Xeon).", "r²SCAN relaxation, 127 runs (174 atoms): 98 to 1,355 s each on 16 vCPUs (AMD EPYC, Intel Xeon).", "HSE06 single point, 4 runs (174 atoms): 565 to 763 s each on 16 vCPUs (AMD EPYC)."]}